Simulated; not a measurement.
{"formula": "Ba3Al(BO3)3", "space_group": "R-3", "property": "refractive index and optical absorption", "method": {"name": "r²SCAN by independent particles, moved to HSE06's gap, without excitons, local fields, phonons or spin–orbit coupling", "program": "dft", "known_error": "In our tests on 54 crystals with direct gaps over 1.2 eV, it missed the refractive index measured below the gap by 3% on average, while Abbe numbers were about a quarter too high, and absorption near the edge was often only half the measured."}, "notes": ["The onsets share the error of HSE06's gap. In our tests on 19 crystals other than halides to which it gave over 6 eV, HSE06 missed the measured gap, mostly an edge of absorption, by 0.65 eV on average, and was usually too narrow.", "The remaining notes are on the crystal's structure and ground state.", "The gap in r²SCAN is typically 20 to 30% too narrow, by our tests."], "structure": {"cell": {"a": 12.593, "c": 9.005}, "sites": [["Ba", "18f", 0.0377, 0.4717, 0.3012], ["Al", "3a", 0, 0, 0], ["Al", "3b", 0, 0, 0.5], ["B", "18f", 0.051, 0.173, 0.2333], ["O", "18f", 0.0153, 0.2562, 0.1935], ["O", "18f", 0.0268, 0.8914, 0.1315], ["O", "18f", 0.044, 0.1422, 0.3821]], "relaxed_in": "r²SCAN", "starting_structure": "a guess, made by putting other elements into another crystal's structure, and relaxing or resizing it with learned potentials"}, "values": {"refractive_index_at_long_wavelengths": 1.76, "electronic_permittivity": 3.1, "refractive_index_at_589_nm": 1.78, "refractive_index_at_589_nm_by_polarisation": {"across c": 1.78, "along c": 1.77}, "birefringence_at_long_wavelengths": 0.01, "birefringence_at_589_nm": 0.011, "abbe_number": 61, "onset_of_direct_absorption_at_1_per_μm_eV": 6.58, "onset_above_band_gap_eV": 0.24, "onset_of_direct_absorption_at_10_per_μm_eV": 6.92, "direct_absorption_at_589_nm_per_μm": 0, "efficiency_of_an_ideal_solar_cell_0.5_μm_thick_by_direct_absorption_percent": 0.0}, "ground_state": {"method": "r²SCAN", "program": "dft", "energy_above_hull_meV_per_atom": 2, "magnetic_order": "none"}, "notes_on_the_results": {"notes": ["Every transition is moved up by 1.08 eV, which makes the least direct gap 6.48 eV, as in HSE06. The band gap in HSE06 is 6.34 eV, and without phonons nothing is absorbed between the two.", "The transition across r²SCAN's least direct gap, at Γ, is weak: its Kane energy 2|p|²/m is 0.06 eV, as a mean over polarisations (0.09 across c and 0.00 along c). That is summed over the 2 transitions within about 0.03 eV of the lowest. The first transition at that point whose mean Kane energy is 1 eV or more lies 0.64 eV higher.", "Some polarisation reaches 1 per μm at 6.57 eV, and at 6.71 eV all of them do, a spread of 0.14 eV. By axis, it is first reached at 6.57 eV across c and 6.71 eV along c.", "Up to 13 eV, the mean ε₂, smoothed, has a peak of 4.1 at 10.8 eV."]}, "run_times": {"this_property": ["HSE06 single point with band energies (32 atoms, 3×3×3 k-mesh, bands at 3 k-points): 38 s on 16 vCPUs (AMD EPYC).", "r²SCAN single point with independent-particle optics (32 atoms, 54 k-points, 121 empty bands): 23 min on 4 vCPUs (AMD EPYC).", "r²SCAN single point with independent-particle optics (32 atoms, 54 k-points, 1 k-point for the optics, 88 empty bands): 11 s on 16 vCPUs (AMD EPYC).", "Together these used 1.8 vCPU-hours."]}}